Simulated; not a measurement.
{"formula": "Cs2RbOsO4", "space_group": "C2", "property": "orbital make-up of the electronic states", "method": {"name": "r²SCAN, with Löwdin's projections of the states", "program": "our DFT code", "known_error": "In our tests on 61 crystals, our DFT code and VASP agreed within 0.05 eV on a centre and 1 point on a share nine times in ten, but another choice of orbitals often changes a share by 10 to 60% of itself, and typically moves a centre by 0.1 eV, or by 0.3 for an early metal's d and 0.7 for a metal's p."}, "notes": ["Our DFT code projects the states on free atoms' orbitals, made orthogonal by Löwdin's method, and our own script averages over energy, so counts and shares are approximate.", "A shell's centre is the mean energy of the middle 80% of its filled states, over all its element's atoms, and its marks are the means around their 10% and 90% points. Its count includes its share of the bonds, so a formally empty shell has one too.", "What a shell has below the lowest energy that is counted, as in the 2s bands of N, O and F, is left out, so its count can be short.", "Energies are from the valence-band top, and states are counted down to −12 eV, or −17 for Cs 5p and Rb 4p. A shell may have gaps between its marks, so its centre is a mean and needn't be a level. Weight in a distant band can pull a mark far out, and the centre too.", "The shares of the highest filled and the lowest empty state are means over any states that are degenerate with them. Those within 0.3 eV can differ, since a flatter band nearby can outweigh that state.", "The rest of the states lies in shells that aren't named, such as most elements' outer s, or in no orbital, as between the atoms. Most metals' empty p shells aren't projected on, so their neighbours' counts and shares take in part of that weight.", "The empty d shell of Cs isn't projected on, so the other atoms' shares take in part of that weight.", "These states are calculated without spin–orbit coupling, which would split Cs 5p, Os 5d and Rb 4p.", "The remaining notes are on the crystal's structure and ground state.", "The magnetic orders were compared without spin–orbit coupling, which is strong on Os, and can change which is lowest.", "r²SCAN can choose the wrong magnetic order, or give one to a crystal that really has none."], "caution": "The crystal's structure or ground state is in some doubt; see the notes after the results.", "structure": {"cell": {"a": 9.339, "b": 7.857, "c": 6.731, "beta": 133.71}, "sites": [["Cs", "2a", 0, 0, 0], ["Cs", "2b", 0, 0.7409, 0.5], ["Rb", "2a", 0, 0.499, 0], ["Os", "2b", 0, 0.2522, 0.5], ["O", "4c", 0.1783, 0.2961, 0.4808], ["O", "4c", 0.2017, 0.2302, 0.8844]], "relaxed_in": "r²SCAN", "starting_structure": "a calculated one from the Alexandria database"}, "values": {"filled_shells": {"Cs 5p": {"electrons_per_atom": 5.9, "centre_eV": -9.17, "lower_mark_eV": -9.7, "upper_mark_eV": -8.2}, "Rb 4p": {"electrons_per_atom": 6.0, "centre_eV": -11.69, "lower_mark_eV": -11.8, "upper_mark_eV": -11.5}, "Os 5d": {"electrons_per_atom": 5.4, "centre_eV": -4.82, "lower_mark_eV": -6.9, "upper_mark_eV": -1.0}, "O 2p": {"electrons_per_atom": 5.0, "centre_eV": -3.9, "lower_mark_eV": -6.7, "upper_mark_eV": -2.0}}, "shares_within_0.3_eV_of_the_valence_band_top_percent": {"O 2p": 49, "Os 5d": 47, "the rest": 4}, "shares_within_0.3_eV_of_the_conduction_band_bottom_percent": {"Os 5d": 51, "O 2p": 42, "the rest": 7}, "shares_of_the_highest_filled_state_percent": {"O 2p": 51, "Os 5d": 46, "the rest": 3}, "shares_of_the_lowest_empty_state_percent": {"Os 5d": 48, "O 2p": 33, "the rest": 19}, "other_spins_edge_below_the_valence_band_top_eV": 1.47, "other_spins_edge_above_the_conduction_band_bottom_eV": 0.25, "top_and_bottom_have_opposite_spins": false}, "ground_state": {"method": "r²SCAN", "program": "our DFT code", "energy_above_hull_meV_per_atom": 6, "magnetic_order": "ferromagnetic", "kind_of_order_is_decided_in_this_method": false}, "notes_on_the_results": {"notes": ["The highest energy at which Cs 5p holds most of the states is −8.47 eV, and the next band begins 1.15 eV above that. The highest energy at which Rb 4p holds most of the states is −11.57 eV, and the next band begins 1.75 eV above that.", "The remaining notes are on the crystal's structure and ground state.", "The crystal's relaxation began in space group I-4 with 8 atoms in the primitive cell, and didn't keep that symmetry.", "The magnetic order is undecided, since the lowest states are too close to rank with confidence.", "Without a U, the gap in r²SCAN of a compound with moments on an open d shell can be several times too narrow."]}, "run_times": {"this_property": ["Our DFT code, r²SCAN single point with density of states (8 atoms, 6×6×6 k-mesh, 12×12×12 k-mesh for the density of states, spin-polarised): 2.3 min on 16 vCPUs (Intel Xeon)."]}}